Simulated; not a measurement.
{"formula": "TlMnHfS3", "space_group": "Cmcm", "property": "relaxed structure and formation energy", "method": {"name": "r²SCAN", "program": "our DFT code", "known_error": "On magnetic metals in our tests, it missed measured formation enthalpies by 0.08 eV per atom and volumes by 2% on average. Its competing phases and elements may have used any of our builds. Put on one zero, their energies agreed within 0.13 meV per atom in nine of ten, but about one magnetic run in fifty ended in another state."}, "notes": ["A learned potential took the relaxation's first steps, and DFT finished it. No distortion of lower symmetry was looked for, except any that an order of spins or orbitals brings, so the crystal may be unstable against one.", "The values with spin–orbit coupling rest on a further run, with no atom moved and the spins started along c. All the others leave it out. In our tests on six compounds, our DFT code and VASP differed by 0.01 eV per atom on average in the coupling's effect on the formation energy.", "The hull is built from a list of measured and predicted phases of these elements, in the same method. Most of those were relaxed by a learned potential and then loosely by DFT, which in a few left the potential's cell as it was.", "In our tests the cohesive energies of 22 transition metals missed by 0.4 eV per atom on average, and a compound carries its elements' errors in proportion.", "Without spin–orbit coupling, which lowers free atoms of Tl, Pb, Bi and Po, the cohesive energy is too high.", "The states at the Fermi level are averaged over about 0.1 eV.", "A label such as S1 counts that element's sites, in the structure's order.", "Our list of phases has no other structure of this formula, so none was compared.", "Without a U, r²SCAN can turn an insulating sulfide or selenide with moments into a metal, as r²SCAN did GaV₄S₈ in our tests, though most such metals had no gap in HSE06 either.", "r²SCAN can give a metal moments that are too large, or that the real one lacks, and can choose the wrong order."], "caution": "Some of these results are doubtful; see the notes after them.", "structure": {"cell": {"a": 3.738, "b": 14.245, "c": 9.927}, "sites": [["Tl", "4c", 0, 0.2619, 0.25], ["Mn", "4c", 0, 0.5508, 0.25], ["Hf", "4a", 0, 0, 0], ["S", "4c", 0, 0.9467, 0.25], ["S", "8f", 0, 0.3771, 0.5392]], "relaxed_in": "r²SCAN", "before_relaxation": {"source": "a calculated one from the Open Quantum Materials Database", "space_group": "Cmcm", "cell": {"a": 3.734, "b": 14.345, "c": 9.832}, "sites": [["Tl", "4c", 0, 0.2543, 0.25], ["Mn", "4c", 0, 0.5433, 0.25], ["Hf", "4a", 0, 0, 0], ["S", "4c", 0, 0.9415, 0.25], ["S", "8f", 0, 0.3787, 0.5429]]}}, "values": {"formation_energy_eV_per_atom": -1.211, "energy_above_hull_meV_per_atom": 70, "cohesive_energy_eV_per_atom": 4.63, "band_gap_eV": 0.0, "states_at_fermi_level_per_eV_per_atom": 0.26, "unenhanced_sommerfeld_coefficient_mJ_per_K2_per_mol_of_atoms": 0.62, "density_g_per_cm3": 6.71, "volume_Å3_per_atom": 22.02, "magnetic_order": "antiferromagnetic", "kind_of_order_is_decided_in_this_method": false, "net_moment_μB_per_formula_unit": 0.0, "formation_energy_with_spin_orbit_eV_per_atom": -1.184, "band_gap_with_spin_orbit_eV": 0.0, "states_at_fermi_level_with_spin_orbit_per_eV_per_atom": 0.26, "dimensions_of_bonding": 3, "is_polar": false, "nearest_neighbours_Å": {"Mn–S": 2.33, "Hf–S": 2.59, "Tl–S": 3.23}, "neighbours": {"Tl": "8 S (2 at 3.23, 2 at 3.31 and 4 at 3.43 Å), 2 Mn at 3.54 Å and 2 Tl at 3.74 Å", "Mn": "4 S (2 at 2.33 and 2 at 2.39 Å), 4 Hf at 3.19 Å and 2 Tl at 3.54 Å [MnS₄ tetrahedron, angles 103 to 128°]", "Hf": "6 S (4 at 2.59 and 2 at 2.60 Å), 4 Mn at 3.19 Å and 2 Hf at 3.74 Å [HfS₆ octahedron, angles 87 to 93°]", "S1": "2 Mn at 2.39 Å, 2 Hf at 2.60 Å and 2 Tl at 3.23 Å", "S2": "1 Mn at 2.33 Å, 2 Hf at 2.59 Å and 3 Tl (1 at 3.31 and 2 at 3.43 Å)"}, "shortest_distances_of_other_pairs_Å": {"Mn–Mn": 3.74}, "lowest_mixture_of_other_formulas": [{"formula": "TlHf4S8", "space_group": "R-3m", "share_of_atoms": 0.542, "formation_energy_eV_per_atom": -1.677, "structure_is_from": "Alexandria"}, {"formula": "MnS", "space_group": "F-43m", "share_of_atoms": 0.333, "formation_energy_eV_per_atom": -1.12, "structure_is_from": "the Materials Project"}, {"formula": "Tl", "share_of_atoms": 0.125}], "energy_above_that_mixture_meV_per_atom": 70}, "notes_on_the_results": {"notes": ["Through its 8 S, Tl shares faces with 2 Tl, edges with 4 Tl, 3 Mn and 6 Hf, and corners with 4 Mn and 4 Hf. Through its 4 S, Mn shares edges with 3 Tl and 4 Hf, and corners with 4 Tl and 2 Mn (Mn–S–Mn 103°). Through its 6 S, Hf shares edges with 6 Tl, 4 Mn and 2 Hf, and corners with 4 Tl and 2 Hf (Hf–S–Hf 146°).", "The formation energy is relative to hcp Tl, antiferromagnetic δ-Mn (lower in r²SCAN than its usual form), hcp Hf and orthorhombic S₈.", "The MnS in the mixture lies 45 meV per atom below its usual form, which is in space group Fm-3m (COD 9008675).", "The magnetic order is undecided, since the lowest states are too close to rank with confidence.", "Its electrons could fill whole bands, but these overlap the next by at least 0.74 eV."]}, "run_times": {"relaxation_and_ground_state": ["The learned potential PET-OMat, first guess at the structure, which DFT may not use (12 atoms): 9 s on 4 vCPUs (AMD EPYC).", "Our DFT code, r²SCAN single point, 4 runs (12 atoms, spin-polarised): from 11 s (48 k-points) to 37 s (120 k-points, light settings) on 4 vCPUs, summing to 78 s.", "Our DFT code, r²SCAN single point, 12 runs (spin-polarised, light settings): from 10 s (12 atoms, 160 k-points) to 58 s (48 atoms, 48 k-points) on 16 vCPUs, summing to 5.6 min.", "Our DFT code, r²SCAN relaxation, 3 runs (spin-polarised): from 18 s (12 atoms, 144 k-points, 5 steps) to 51 s (24 atoms, 216 k-points, 4 steps) on 16 vCPUs, summing to 93 s.", "Our DFT code, r²SCAN single point with band energies, 3 runs (24 atoms, 216 k-points, spin-polarised): from 31 s (bands at 14 k-points) to 95 s (bands at 114 k-points) on 16 vCPUs (Intel Xeon), summing to 3.4 min.", "Our DFT code, r²SCAN single point with density of states (24 atoms, 32 k-points, 256-point k-mesh for the density of states, spin-polarised): 59 s on 16 vCPUs (Intel Xeon).", "Our DFT code, r²SCAN+SOC single point with density of states (24 atoms, 32 k-points, 256-point k-mesh for the density of states): 2.4 min on 16 vCPUs (Intel Xeon).", "Together these used 3.8 vCPU-hours."]}}